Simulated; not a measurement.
{"formula": "Mn2CoPtN", "space_group": "P4/mmm", "property": "magnetic moments under pressure", "method": {"name": "r²SCAN, from cells of slightly less and more volume with the shape and atoms relaxed, at 0 K", "program": "our DFT code", "known_error": "In our tests of r²SCAN on three strongly magnetic metals, the net moment's fall with pressure was within 12% of the measured one in two of them, but three times too small in YFe₂, and in 29 crystals whose d ln m/d ln V was 1 or more, another meta-GGA found no magnetic order in half, and typically differed by a factor of two in the rest."}, "notes": ["r²SCAN can give V, Cr or Mn moments that are too large, or that the real metal lacks, and may then make it far too soft. In one test, on ten metals in which a third or more of the atoms were of those elements and had at least 1 μB, three bulk moduli were 24 to 43% below the measured ones, and the rest within 18%.", "The values leave out spin–orbit coupling.", "The remaining notes are on the crystal's structure and ground state.", "r²SCAN can give a metal moments that are too large, or that the real one lacks, and can choose the wrong order.", "r²SCAN's large moments on Mn made several metals' volumes over 5% too large in our tests.", "r²SCAN puts the magnetic metals Cr, Fe and Co too low in energy beside many of their compounds, so this crystal's energy above the hull may be too high."], "caution": "The crystal's structure or ground state is in some doubt; see the notes after the results.", "values": {"log_moment_slope_with_log_volume": 0.82, "hydrostatic_bulk_modulus_GPa": 161}, "structure": {"cell": {"a": 4.027, "c": 3.701}, "sites": [["Mn", "2e", 0, 0.5, 0.5], ["Co", "1a", 0, 0, 0], ["Pt", "1c", 0.5, 0.5, 0], ["N", "1b", 0, 0, 0.5]], "relaxed_in": "r²SCAN", "starting_structure": "a calculated one from the Alexandria database"}, "ground_state": {"method": "r²SCAN", "program": "our DFT code", "energy_above_hull_meV_per_atom": 65, "magnetic_order": "antiferromagnetic"}, "repeats": [{"of": "a calculation under pressure", "report": ["This is VASP's calculation of the response to pressure, in r²SCAN, after the crystal was relaxed again.", "Under pressure: with 2% less and more volume (steps of 0.02 in ln V), and the shape and atoms relaxed, in the same magnetic order, the pressure changes by +3.39 and −3.04 GPa, which is a bulk modulus of 161 GPa.", "The integral of the spin density's size, which is 1.95 μB per atom, changes by −1.65% when squeezed and by +1.57% when stretched, so d ln m/d ln V is 0.81.", "To allow for noise, this repeat takes a kink 1.5 times as large as a first run would. It may leave a strained cell's shape less fully relaxed."], "run_times": {"this_calculation": ["The learned potential PET-OMat, finite-difference Hessian to precondition DFT's relaxation, 6 runs (10 atoms): 8 to 12 s each on 4 vCPUs (Intel Xeon), summing to 58 s."]}}], "notes_on_the_results": {"notes": ["With 2% less and more volume (steps of 0.02 in ln V), and the shape and atoms relaxed, in the same magnetic order, the pressure changes by +3.39 and −3.05 GPa, which is a bulk modulus of 161 GPa. Each 1% of volume changes a by 0.42% and c by 0.17%.", "The integral of the spin density's size, which is 1.95 μB per atom, changes by −1.67% when squeezed and by +1.60% when stretched, so d ln m/d ln V is 0.82.", "The remaining notes are on the crystal's structure and ground state.", "In its magnetic order, a distortion strains the crystal by up to 0.2% and shifts atoms by up to 0.10 Å, which is averaged out in the structure that is given."]}, "run_times": {"this_property": ["Our DFT code, r²SCAN relaxation in a fixed cell, 6 runs (10 atoms, 720 k-points, spin-polarised): from 33 s (2 steps) to 2.4 min (6 steps) on 16 vCPUs (Intel Xeon), summing to 6.6 min."]}}